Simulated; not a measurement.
{"film": "amorphous In–Ga–Zn oxide (In:Ga:Zn = 2:3:1)", "defect": "one added H", "method": "Plane-wave PAW DFT in VASP 6.6.1, with the potentials In_d, Ga_d_GW, Zn, O and H, at 450 eV, in a periodic amorphous cell of about 72 metal atoms, made self-consistent at the one k-point (¼, ¼, ¼). Each run begins with a rough one in PBEsol, which in a charged cell gives a BRMIX warning, as it starts from neutral atoms. Every run is a single point at a structure that r²SCAN relaxed in our DFT code, in a cell that a learned potential had quenched. A defect's structure is a minimum from a search about one site. It needn't be the lowest there, nor its charge the stable one. The cell has one defect for about 100 O, and a uniform background cancels any charge. Its O are matched to the perfect film's by the least movement, which also names any vacant site, and a distance from the defect is from the nearest of that site and its H. r²SCAN and LAK are meta-GGAs, and HSE06 is a screened hybrid. A quadrupole coupling, as NMR sees it, is C_Q = eQV_zz/h, where V_zz is the largest principal value in size of the electric field gradient at the nucleus, with the atoms at rest and no spin. η is that tensor's asymmetry, from 0 to 1, and near 1 the sign of C_Q means little. Q is 2.85783 for ²H, −25.58 for ¹⁷O, 772 for ¹¹⁵In, 107 for ⁷¹Ga and 122 for ⁶⁷Zn, in mb (Pyykkö, Mol. Phys. 116, 1328, 2018), the last good to 8%. The cores are frozen, so their polarisation is left out. The atoms described are any H, any hydroxyl's O, the nearest metal to any H on metal and, where electrons are trapped, the nearby metal or pair of metals whose spheres gain most s electrons in r²SCAN. Beside an H, those must also match the metals that hold the electrons in our DFT code. If that leaves no O or no metal, the most changed one is added, which is that within 4 Å whose 1s level the defect moves most, up or down. In, Ga and Zn count as bonded to O within 2.65, 2.35 and 2.5 Å, and to H within 2.45, 2.2 and 2.25, and H to O within 1.3.", "film's_making": "The film is modelled by 8 cubic, periodic and stoichiometric cells of 174 atoms, with no surface and no hydrogen of their own. A learned potential cooled each from a melt, at 10 K/ps from 1,900 to 700 K, at no pressure. r²SCAN relaxed the cells to zero pressure, though a cube keeps a shear stress of about 1 GPa, and aged them: it put a vacancy (neutral, and +2) or a proton at each O, or a hydride beside each metal atom, relaxed, undid that and relaxed again, and kept any form that was over 0.04 eV lower with no O–O or metal–metal bond. A wider search can still find lower ones. A sputtered or ALD film isn't made so, and its structure may differ.", "known_errors": "Against PySCF's r²SCAN with all electrons in 11 small molecules, the gradients at In, Ga and Zn were on average 10 to 12% too small with the usual potentials, and 2 to 4% with semicore ones, which free the next s and p shells. With either they were about 4% too small at O, and 3% too large at H. In four cells of amorphous InGaZnO₄, semicore potentials raised In's by 10%, Ga's by 9% and Zn's by 4%. No value here is corrected for that. In five defects' cells with the usual potentials, a cutoff of 600 eV or four k-points moved an element's in r²SCAN by under 1% on average. No larger cell was tried, and no second code has repeated a film.", "lab_check": "Against seven measured couplings of Zn, Ga and O in crystalline oxides and hydroxides, r²SCAN's median miss was 20%, which misses our bar of 15%, LAK's 20% and HSE06's 18%. r²SCAN's were 20 to 26% too small at three Ga, 43% at the one Zn, and up to 17% too large at three O. With semicore potentials, which we tried afterwards, its median miss was 18%. We found none at In or H, or in a film.", "series": "Quadrupole couplings: added H atoms in amorphous In–Ga–Zn oxide (In:Ga:Zn = 2:3:1)", "cell": {"name": "cell 4, site 163", "atoms_with_no_defect": "In24 Ga36 Zn12 O102", "side_Å": 13.04, "film's_density_g/cm³": 5.81}, "charge": "+1", "hydrogen_is": "a hydroxyl", "atoms_within_4_Å_of_the_defect_or_described_below,_by_their_numbers_in_this_cell,_xyz_in_Å": "H 174: 0.00 0.00 0.00; O 108: 0.54 0.50 -0.70; O 79: -0.86 -0.95 0.83; Ga 52: 0.25 -0.61 -2.19; Ga 27: -1.20 0.32 2.16; Ga 54: 1.90 1.62 0.14; O 125: -1.62 1.84 1.19; O 149: 0.95 1.92 1.73; Ga 28: -0.17 -2.54 1.32; O 117: -1.55 -0.49 -2.43; Zn 68: 2.53 -1.46 -0.51; O 128: 2.96 0.13 0.52; O 111: 1.21 -2.11 -1.81; O 163: 1.70 -2.34 1.23; Ga 24: -2.62 -1.65 -1.17; Ga 31: -2.97 1.54 -0.05; O 138: -3.35 -0.24 -0.07; O 127: 0.04 -0.10 3.51; O 126: 2.01 2.52 -1.66; O 123: 1.40 0.19 -3.40; Ga 53: -0.39 3.30 1.70; O 151: -2.57 2.21 -1.70; Ga 41: -2.02 1.19 -3.13", "about_this_form": ["The film doesn't go back once this defect is undone, so its changes include a lasting rearrangement."], "nuclei": [{"nucleus": "²H of atom 174", "is": "a hydroxyl's H", "neighbours_(and_how_many_O_each_metal_has)": "nearest O at 1.011 and 1.53 Å; its O has Ga at 1.88 Å (4 O), Ga at 1.95 Å (5 O)", "C_Q_MHz": {"r²SCAN": 0.167, "LAK": 0.163, "HSE06": 0.167}, "η": {"r²SCAN": 0.15, "LAK": 0.16, "HSE06": 0.15}}, {"nucleus": "¹⁷O of atom 108", "is": "a hydroxyl's O", "neighbours_(and_how_many_O_each_metal_has)": "Ga at 1.88 Å (4 O), Ga at 1.95 Å (5 O); H at 1.011 Å", "from_the_defect_Å": 1.01, "in_the_perfect_film": "Ga at 1.80 Å (4 O), Ga at 1.86 Å (5 O)", "moved_from_there_Å": 0.88, "in_the_perfect_film_in_r²SCAN": {"C_Q_MHz": -5.17, "η": 0.84}, "C_Q_MHz": {"r²SCAN": 5.88, "LAK": 5.73, "HSE06": 6.03}, "η": {"r²SCAN": 0.18, "LAK": 0.29, "HSE06": 0.16}}, {"nucleus": "⁷¹Ga of atom 52", "is": "the most changed metal within 4 Å", "neighbours": "O at 1.82, 1.82, 1.85 and 1.88 Å; nearest metal Zn at 2.95 Å", "from_the_defect_Å": 2.29, "in_the_perfect_film": "O at 1.85, 1.86, 1.87, 1.97 and 2.32 Å; nearest metal Zn at 2.89 Å", "moved_from_there_Å": 0.51, "in_the_perfect_film_in_r²SCAN": {"C_Q_MHz": 21.2, "η": 0.18}, "C_Q_MHz": {"r²SCAN": -19.6, "LAK": -19.6, "HSE06": -20.4}, "η": {"r²SCAN": 0.41, "LAK": 0.42, "HSE06": 0.42}}], "other_atoms_within_4_Å": {"columns": "the atom (and its neighbours), its distance from the defect in Å, C_Q in MHz in the perfect film in r²SCAN, the same here in r²SCAN, LAK and HSE06, and η here in r²SCAN", "rows": ["O 79 (Ga2, was Ga3) 1.53 4.95 -4.46 -4.27 -4.60 0.86", "Ga 27 (4 O, was 5 O) 2.49 -11.2 13.9 13.9 14.1 0.82", "Ga 54 (5 O, was 4 O) 2.50 -11.6 -5.4 -5.6 -5.7 0.86", "O 125 (Ga3) 2.72 5.65 6.21 5.85 6.38 0.41", "O 149 (InGa2, was InGa3) 2.76 2.13 5.98 5.74 6.16 0.19", "Ga 28 (4 O) 2.86 -21.1 -24.7 -24.7 -25.8 0.62", "O 117 (Ga3) 2.92 5.87 5.94 5.61 6.12 0.10", "Zn 68 (5 O) 2.96 14.3 -22.6 -23.0 -23.4 0.81", "O 128 (GaZn2, was InGaZn2) 3.01 -2.65 -3.09 -2.89 -3.27 0.95", "O 111 (Ga2Zn) 3.03 5.43 5.08 4.83 5.20 0.43", "O 163 (In2GaZn) 3.14 2.96 -3.15 -2.90 -3.35 0.89", "Ga 24 (5 O) 3.31 -15.7 -14.5 -14.7 -15.1 0.69", "Ga 31 (4 O) 3.34 16.0 12.4 12.4 12.9 0.83", "O 138 (Ga3) 3.36 3.86 4.27 4.01 4.42 0.72", "O 127 (InGa2) 3.51 1.95 5.19 4.77 5.49 0.32", "O 126 (Ga3, was InGa2) 3.62 5.41 4.94 4.59 5.18 0.63", "O 123 (Ga3) 3.69 5.27 5.49 5.19 5.66 0.35", "Ga 53 (5 O) 3.73 15.4 14.4 14.5 14.8 0.09", "O 151 (InGa2) 3.79 4.58 4.85 4.54 5.01 0.31", "Ga 41 (4 O) 3.91 11.9 -16.6 -16.6 -17.2 0.39"]}, "run_times": ["r²SCAN ground state, with core levels and field gradients, in VASP, 2 runs (174 to 175 atoms): 665 to 789 s each on 16 vCPUs (Intel Xeon).", "LAK ground state, with core levels and field gradients, in VASP (175 atoms): 630 s on 16 vCPUs (AMD EPYC).", "HSE06 ground state, with core levels and field gradients, in VASP (175 atoms): 3,703 s on 16 vCPUs (AMD EPYC)."]}